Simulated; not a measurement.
{"formula": "Sr5PtIn2", "space_group": "Pbam", "property": "plasma frequency and Fermi velocity", "method": {"name": "r²SCAN", "program": "The DFT code and BoltzTraP2 26.3.1", "known_error": "In our tests on 28 metals, its plasma frequencies missed the measured ones by 13% in the median and were mostly too high, most of all in the magnets Fe and FeSn, at 1.7 and 2.6 times the measured."}, "notes": ["BoltzTraP2 interpolated the bands from 1125 irreducible k-points. The sums over the Fermi surface are at 300 K, without spin–orbit coupling. The plasma frequency is Drude's, unscreened. All electrons are taken to have one mean free path λ, which isn't calculated. Correlations that make electrons heavier are left out.", "These are the figures of the magnetic order that is given, and can change much with that order."], "caution": "The crystal's structure or ground state is in some doubt; see the notes after the results.", "values": {"plasma_frequency_eV": 2.08, "rms_fermi_velocity_1e5_m_per_s": 3.7, "resistivity_times_mean_free_path_1e-16_ohm_m2": 48.5, "lowest_plasma_frequency_eV": 1.38, "highest_plasma_frequency_eV": 3.02, "resistivity_times_mean_free_path_along_best_axis_1e-16_ohm_m2": 27.5, "resistivity_times_mean_free_path_along_worst_axis_1e-16_ohm_m2": 79.2, "spin_polarisation_of_current_percent": 15}, "structure": {"cell": {"a": 9.545, "b": 14.114, "c": 4.482}, "sites": [["Sr", "2a", 0, 0, 0], ["Sr", "4g", 0.1593, 0.3132, 0], ["Sr", "4h", 0.173, 0.583, 0.5], ["Pt", "2c", 0, 0.5, 0], ["In", "4h", 0.0468, 0.8223, 0.5]], "relaxed_in": "r²SCAN", "starting_structure": "a calculated one from the Alexandria database"}, "ground_state": {"method": "r²SCAN", "program": "dft", "energy_above_hull_meV_per_atom": 56, "magnetic_order": "ferromagnetic", "kind_of_order_is_decided_in_this_method": false}, "notes_on_the_results": {"notes": ["The plasma frequency is 3.02 eV along c, 1.41 along b and 1.38 along a, with a root mean square of 2.08.", "The resistivity times λ is 27.5 × 10⁻¹⁶ Ω m² along c, 77.4 along b and 79.2 along a, with a harmonic mean of 48.5.", "The mean plasma frequency is 1.58 eV for the majority spin and 1.36 eV for the minority spin, which add in squares. In these sums the two spins have 0.23 and 0.23 states per eV and atom, with root-mean-square velocities of 3.99 and 3.39 × 10⁵ m/s. With one relaxation time, the current's spin polarisation is 15%, in favour of the majority spin.", "The remaining notes are on the crystal's structure and ground state.", "The magnetic order is undecided, since the lowest states are too close to rank with confidence. DFT often gives a metal weak moments that the real one lacks, so this one's may not be real."]}, "run_times": {"this_property": ["r²SCAN single point with band energies, 10 runs (16 atoms, 144 k-points, spin-polarised): from 56 s (bands at 36 k-points) to 2.6 min (bands at 562 k-points) on 16 vCPUs, summing to 18 min.", "BoltzTraP2, band interpolation and Boltzmann transport, 5 runs (16 atoms): from 3 s (21 bands, 36 irreducible k-points) to 11 s (23 bands, 1,125 irreducible k-points) on 4 vCPUs (Intel Xeon), summing to 27 s.", "Together these used 4.9 vCPU-hours."]}}